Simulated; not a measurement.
{"formula": "BaTm2ZnO5", "space_group": "Pnma", "property": "the electronic and static permittivities, Born charges and optical vibrations at Γ", "method": {"name": "the dielectric response, starting from the crystal as relaxed in BLYP", "program": "our DFT code", "run_in": "BLYP", "as_run": ["Our DFT code calculated the response to a field and the vibrations at Γ by perturbation theory in BLYP, for the relaxed crystal."], "by_quantity": ["birefringence: BLYP, of the electrons alone, at long wavelengths; in size", "refractive index: BLYP, of the electrons alone, at long wavelengths"], "in_general": "Perturbation theory gives the electronic permittivity and, except in most magnets, the Born charges. Where it can't take the ground state's functional, another stands in. Harmonic vibrations give the ions' part. Against measurements, r²SCAN's electronic permittivity was typically 5% off (HSE06's 2%), at worst 31% high or 66% low, and the top frequency 3%. Across 120 crystals, r²SCAN's static permittivity was typically 4% off below 20, and 21% above. Our DFT code gives the electrons' response and force constants. A repeat uses VASP. Our own scripts take slopes where runs give only forces or Berry phases, impose symmetry and sum rules, find the modes, and apply Gonze and Lee's formulas.", "caveats": ["Our PAW files hold the 4f electrons of Tm in the core, as those of a trivalent ion, so its 4f moments and levels are left out unless a method treats that shell by name."]}, "notes": ["Our DFT code calculated the response to a field and the vibrations at Γ by perturbation theory in BLYP, for the relaxed crystal."], "values": {"electronic_permittivity": 4.37, "static_permittivity": 24.1, "refractive_index": 2.089, "birefringence": 0.02, "lowest_optical_vibration_at_Γ_in_cm⁻¹": 43, "highest_vibration_at_Γ_without_the_longitudinal_shift_in_cm⁻¹": 570, "highest_vibration_at_Γ_with_the_longitudinal_shift_in_cm⁻¹": 570}, "structure": {"cell": {"a": 12.413, "b": 5.751, "c": 7.152}, "sites": [["Ba", "4c", 0.1032, 0.25, 0.0783], ["Tm", "4c", 0.2082, 0.25, 0.6173], ["Tm", "4c", 0.4259, 0.25, 0.8989], ["Zn", "4c", 0.3515, 0.25, 0.3083], ["O", "4c", 0.3995, 0.25, 0.577], ["O", "8d", 0.0671, 0.4996, 0.6588], ["O", "8d", 0.2246, 0.5008, 0.3586]], "relaxed_in": "BLYP", "starting_structure": "a measured one from the Crystallography Open Database"}, "notes_on_the_results": {"notes": ["Electronic permittivity ε∞, with the ions held: 4.39 along a, 4.39 along b and 4.31 along c, with a mean of 4.37. Well below the gap and above the vibrations, the mean gives a refractive index of 2.089, and the birefringence is 0.020.", "Born charges in e, as means over directions, with their range over an element's sites: Ba +2.77, Tm +3.63 to +3.81, Zn +2.10, O −2.49 to −2.43.", "Static permittivity, with the ions free and the cell held: 22.3 along a, 27.0 along b and 22.9 along c, with a mean of 24.1. Of the 19.7 that the ions add to the mean, 2.61 comes from the vibration at 245 cm⁻¹ (kinetic energy 74% O, 15% Tm and 11% Zn) and 2.52 from that at 185 cm⁻¹ (73% O and 27% Zn). The lowest vibration that adds 0.1 or more is at 61 cm⁻¹ (62% Ba and 32% Tm), and adds 0.35. The polar vibrations' mean frequency, weighted by what each adds and taken over inverse squares, is 143 cm⁻¹.", "Optical vibrations at Γ, without the longitudinal shift, run from 43 to 570 cm⁻¹, and number 105. The lowest one's kinetic energy is 53% Tm, 22% O and 18% Ba, and the highest one's 99% O. With the field that a long polar wave brings, the polar vibrations reach 568 cm⁻¹ at most, so the highest frequency is still the 570 of one that isn't polar."]}, "run_times": {"this_calculation": ["Our DFT code, BLYP DFPT Γ-point phonons, permittivity and Born charges with their ground state (36 atoms, 16 k-points, 72-point k-mesh for the field's response in a reduced basis): 14 min on 16 vCPUs (AMD EPYC)."]}}